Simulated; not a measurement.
{"formula": "Sr2Zn5Al", "space_group": "Cmcm", "property": "Bader charges", "method": {"name": "r²SCAN, with Bader's analysis of the density", "program": "our DFT code", "known_error": "In our tests on over 100 crystals, our DFT code's and VASP's mean charges of an element differed by 0.01 e in the median, and by about 0.3 e at most, in perchlorates, where our DFT code's match a calculation with all the electrons."}, "notes": ["Sites are numbered by element in the order of the structure's list, and are given only where an element's atoms differ by 0.05 e or more.", "A Bader charge is not an oxidation state: in a salt it's usually smaller, and in an alloy it also counts how the atoms share the space.", "Our own script averages the atoms' charges, and gives any maximum of the density on a bond between two like atoms of a non-metal or metalloid to those atoms.", "Electrons between the atoms, as in an electride, count as an atom's unless the density has a maximum there."], "values": {"mean_charges_e": {"Sr": 1.33, "Zn": -0.49, "Al": -0.2}, "charges_of_unlike_sites_e": {"Zn1": -0.42, "Zn2": -0.38, "Zn3": -0.64}, "mean_basin_volumes_Å3": {"Sr": 19.5, "Zn": 21.9, "Al": 26.9}}, "structure": {"cell": {"a": 4.56, "b": 16.756, "c": 9.176}, "sites": [["Sr", "4a", 0, 0, 0], ["Sr", "4c", 0, 0.2089, 0.25], ["Zn", "4c", 0, 0.4051, 0.25], ["Zn", "8f", 0, 0.1813, 0.6096], ["Zn", "8f", 0, 0.3487, 0.5142], ["Al", "4c", 0, 0.5636, 0.25]], "relaxed_in": "r²SCAN", "starting_structure": "a calculated one from the Alexandria database"}, "ground_state": {"method": "r²SCAN", "program": "our DFT code", "energy_above_hull_meV_per_atom": 62, "magnetic_order": "none"}, "run_times": {"this_property": ["Our DFT code, r²SCAN single point with Bader charges (16 atoms, 270 k-points): 24 s on 16 vCPUs (AMD EPYC)."]}}